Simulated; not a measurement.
{"formula": "Ga2GeTe", "space_group": "I-42d", "property": "point defect", "of": {"defect": "F on Te's site"}, "method": {"name": "r²SCAN+rVV10 supercell at one k-point, searched from several starting structures in PBEsol, corrected for its size, and set against HSE06's band edges", "program": "VASP 6.6.1, with our DFT code for the band edges and the permittivity, and pydefect 0.10.1 for the correction", "known_error": "Twenty donors' levels were 0.15 eV from measured ones on average, but the seven deeper than 0.1 eV were 0.4 off and the worst 1.4; formation energies were 0.5 eV off for Schottky and Frenkel pairs, nearly all in halides, and a like calculation of neutral oxygen vacancies was 0.8 eV off."}, "notes": ["Charges from +1 to −1 were calculated, in a supercell of 48 atoms whose images lie 11.1 Å apart. There, at one mean-value k-point, away from Γ, VASP relaxed nine defect structures with PBEsol, and then, with r²SCAN+rVV10, the best at each charge that the defect held. A relaxation stops, often at its first step in the second functional, once it is predicted to gain under 4 meV more in the first or 8 meV in the second, and that gain is counted. One that runs out of steps may have up to 50 meV left. The size correction (after Kumagai and Oba) uses a static permittivity of 15.7 to 16.3 by axis.", "F₂ is taken as no richer than at 1000 K and 1 bar, and all else is at 0 K.", "Only the nearest neighbours are listed, so longer bonds may be left out.", "The remaining notes are on the crystal's structure and ground state.", "Without spin–orbit coupling, a narrow gap in r²SCAN+rVV10 of a compound of Sb, Te, Hg or Tl can be too wide as well as too narrow.", "With spin–orbit coupling a gap in r²SCAN+rVV10 is usually too narrow, so it needn't be nearer the real one than the gap without."], "values": {"host_band_gap_eV": 1.13, "stable_charges": [1, -1], "transition_levels": [{"charges": "+1/-1", "above_valence_band_eV": 0.48, "below_conduction_band_eV": 0.65}], "formation_energy_with_fermi_level_at_valence_band_top_eV": {"+1": 1.62, "0": 2.33, "-1": 2.57}, "formation_energy_with_fermi_level_in_mid_gap_eV": 2.01, "growth_for_these_energies": {"favours_the_defect": "most", "chemical_potentials_from_elements_at_0_K_eV": {"F": -3.93, "Te": -0.9}, "in_equilibrium_with": ["elemental Ga", "elemental Ge", "solid GaF₃ from the Materials Project"]}, "capture_of_a_carrier": {"charge_before": 0, "captures": "hole", "zero_phonon_line_eV": 0.71, "relaxation_energy_eV": 0.38, "mean_phonon_energy_meV": 14, "huang_rhys_factor": 27.1, "classical_barrier_to_nonradiative_capture_eV": 0.07, "emission_peak_if_radiative_eV": null, "emission_width_at_300_K_eV": null}}, "structure": {"cell": {"a": 5.934, "c": 11.879}, "sites": [["Ga", "8d", 0.2056, 0.25, 0.125], ["Ge", "4a", 0, 0, 0], ["Te", "4b", 0, 0, 0.5]], "relaxed_in": "r²SCAN+rVV10", "starting_structure": "a calculated one from the Alexandria database"}, "ground_state": {"method": "r²SCAN+rVV10", "program": "our DFT code", "energy_above_hull_meV_per_atom": 0, "magnetic_order": "none"}, "notes_on_the_results": {"notes": ["Aligned by the mean electrostatic potential, HSE06's valence-band top lies 0.13 eV below r²SCAN+rVV10's, and its conduction-band bottom 0.23 eV above r²SCAN+rVV10's, whose gap is 0.77 eV with the supercell's settings. These values leave out spin–orbit coupling, which narrows the ground state's gap by 0.17 eV. Unless it is said below, a deep level stays put while those edges move, so its depth changes by that edge's shift.", "The level (+1/−1) takes more than one electron at once (negative U), and there the charge 0 lies 0.23 eV higher.", "At a charge of +1, it has 2 Ga at 2.05 Å, where Te had 4 Ga at 2.73 Å (of which 2 Ga are now 3.62 to 3.70 Å away), and lies 0.9 Å off the site. At a charge of −1, it has 2 Ga at 2.06 Å, where Te had 4 Ga at 2.73 Å (of which 2 Ga are now 3.14 Å away), and lies 1.2 Å off the site, and one Ga atom has moved 1.1 Å towards the defect's site.", "At a charge of 0 the defect can capture a hole from the valence-band top, which frees 0.71 eV. The atoms then move, by 5.3 amu^½ Å in mass-weighted distance, and give 0.38 eV to phonons, so the emission peaks at 0.33 eV. Of that relaxation, 0.02 eV is the correction for the cell's size, mostly for the ions' polarisation beyond it. The motion and its forces are only those within the cell. By the forces that set off that motion, the phonons' mean energy is 14 meV, and so the Huang–Rhys factor is 27. That makes the band 0.17 eV wide at half its height in the cold, and 0.33 eV at 300 K. The two states' parabolas cross 0.07 eV up, which is the classical barrier to capture without light. Any error in HSE06's gap passes into these energies. This capture is at the level (+1/0), 0.71 eV above the valence-band top and 0.42 eV below the conduction-band bottom. That isn't among the levels above, since the state at a charge of 0 misses being stable by 0.23 eV where it comes nearest. In that state, with one unpaired electron and 39% of the atoms' spin on one Ga, it has 2 Ga at 2.06 Å, where Te had 4 Ga at 2.73 Å (of which 2 Ga are now 3.24 to 3.51 Å away), and lies 0.9 Å off the site. Stiff modes rule the phonons' mean energy, so the Huang–Rhys factor is a lower bound. By these energies so much of what the capture frees goes to phonons that it would hardly give light, so its peak and width are only for information. In our tests in GaN, this method's emission peaks were 0.15 to 0.9 eV too low."]}, "run_times": {"this_property": ["Our DFT code, r²SCAN single point, 2 runs (8 atoms): 12 s (75 k-points) and 16 s (200 k-points) on 4 vCPUs (Intel Xeon).", "Our DFT code, r²SCAN single point with band energies, 3 runs (8 atoms): from 6 s (5×5×5 k-mesh, bands at 4 k-points) to 23 s (147 k-points, bands at 3 k-points) on 4 vCPUs, summing to 51 s.", "Our DFT code, HSE06 single point with band energies (8 atoms, 75 k-points, bands at 3 k-points): 58 s on 16 vCPUs (AMD EPYC).", "Our DFT code, r²SCAN DFPT Γ-point phonons, permittivity and Born charges with their ground state (8 atoms, 200 k-points, further k-points of its own for the field's response): 3.3 min on 4 vCPUs (AMD EPYC 9R45).", "pydefect, finite-size charge corrections, 10 runs: 2 to 3 s each on 4 vCPUs, summing to 23 s.", "Its runs, timed or not, include those on the perfect crystal, and any on an element, but not those behind its hull of competing phases."]}}